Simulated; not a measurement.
{"formula": "La4Al2O9", "space_group": "P2_1/c", "property": "point defect", "of": {"defect": "Al on La's site", "site": ["La", "4e", 0.4721, 0.5811, 0.188]}, "method": {"name": "r²SCAN supercell at one k-point, searched from several starting structures in PBEsol, corrected for its size, and set against HSE06's band edges", "program": "VASP 6.6.1, with our DFT code for the band edges and the permittivity, and pydefect 0.10.1 for the correction"}, "notes": ["O₂ is taken as no richer than at 1000 K and 1 bar, and all else is at 0 K.", "The remaining notes are on the crystal's structure and ground state.", "The gap in r²SCAN is typically 20 to 30% too narrow, by our tests."], "caution": "Some of these results are doubtful; see the notes after them.", "values": {"host_band_gap_eV": 5.71, "stable_charges": [0, -1, -2], "further_charges_may_be_stable": true, "transition_levels": [{"charges": "0/-1", "above_valence_band_eV": 5.36, "below_conduction_band_eV": 0.36}, {"charges": "-1/-2", "above_valence_band_eV": 5.56, "below_conduction_band_eV": 0.16}], "formation_energy_with_fermi_level_at_valence_band_top_eV": {"0": 3.06, "-1": 8.42, "-2": 13.97}, "formation_energy_with_fermi_level_in_mid_gap_eV": 3.06, "growth_for_these_energies": {"favours_the_defect": "most", "chemical_potentials_from_elements_at_0_K_eV": {"Al": -0.43, "La": -0.76}, "in_equilibrium_with": ["the phases into which the crystal would decompose, in its place", "solid La₂O₃ from the Materials Project", "solid LaAlO₃ from the Materials Project"]}, "unpaired_electrons": {"0": 0, "-1": 1, "-2": 0}}, "structure": {"cell": {"a": 7.946, "b": 11.087, "c": 11.449, "beta": 109.82}, "sites": [["La", "4e", 0.0246, 0.0943, 0.2922], ["La", "4e", 0.1667, 0.6256, 0.5737], ["La", "4e", 0.3369, 0.1262, 0.9173], ["La", "4e", 0.4721, 0.5811, 0.188], ["Al", "4e", 0.1503, 0.1937, 0.6229], ["Al", "4e", 0.2721, 0.6957, 0.8689], ["O", "4e", 0.0633, 0.7392, 0.8778], ["O", "4e", 0.0703, 0.0079, 0.8981], ["O", "4e", 0.1374, 0.2284, 0.4708], ["O", "4e", 0.2029, 0.0445, 0.6748], ["O", "4e", 0.2694, 0.7172, 0.2388], ["O", "4e", 0.281, 0.2156, 0.2471], ["O", "4e", 0.279, 0.5443, 0.8268], ["O", "4e", 0.4146, 0.7336, 0.0172], ["O", "4e", 0.4252, 0, 0.1064]], "relaxed_in": "r²SCAN", "starting_structure": "a calculated one from the Materials Project"}, "ground_state": {"method": "r²SCAN", "program": "our DFT code", "energy_above_hull_meV_per_atom": 12, "magnetic_order": "none"}, "notes_on_the_results": {"notes": ["Charges from +4 to −2 were calculated, in a supercell of 120 atoms whose images lie 11.5 Å apart. There, at one mean-value k-point, away from Γ, VASP relaxed 25 defect structures with PBEsol, and then, with r²SCAN, the best at each charge that the defect held. A relaxation stops, often at its first step in the second functional, once it is predicted to gain under 4 meV more in the first or 8 meV in the second, and that gain is counted. One that runs out of steps may have up to 50 meV left. The size correction (after Kumagai and Oba) uses a static permittivity of 13.2 to 17.8 by axis. Of three sites it is on the one that is lowest at a charge of 0, by 0.16 and 0.31 eV in PBEsol. Its other charges were started only there, and on another site its levels may differ. Of the four sites that La has, only three were calculated.", "Aligned by the mean electrostatic potential, HSE06's valence-band top lies 0.71 eV below r²SCAN's, and its conduction-band bottom 0.25 eV above r²SCAN's, whose gap is 4.76 eV with the supercell's settings. Unless it is said below, a deep level stays put while those edges move, so its depth changes by that edge's shift.", "At a charge of 0, it has 4 O at 1.78 to 1.92 Å, where La had 6 O at 2.37 to 2.51 Å (of which 2 O are now 3.11 to 3.20 Å away), and lies 0.8 Å off the site. At a charge of −1, with one unpaired electron and 50% of the atoms' spin on one Al, it has 3 O at 1.80 to 1.86 Å, where La had 6 O at 2.37 to 2.51 Å (of which 3 O are now 3.24 to 3.38 Å away), and lies 0.8 Å off the site. At a charge of +1, with one unpaired electron and 90% of the atoms' spin on two O, it has 4 O at 1.77 to 1.85 Å, where La had 6 O at 2.37 to 2.51 Å (of which 2 O are now 2.93 to 3.32 Å away), and lies 0.7 Å off the site, and one O atom has moved 0.9 Å towards the defect's site. At a charge of −2, it has 3 O at 1.91 to 1.94 Å, where La had 6 O at 2.37 to 2.51 Å (of which 3 O are now 3.39 to 3.49 Å away), and lies 0.7 Å off the site. At a charge of +3, with one unpaired electron and 62% of the atoms' spin on two O, it has 4 O at 1.76 to 1.87 Å, where La had 6 O at 2.37 to 2.51 Å (of which 2 O are now 2.83 to 3.25 Å away), and lies 0.8 Å off the site, and one O atom has moved 1.9 Å towards the defect's site, and two O have formed a bond of 1.47 Å.", "These energies put the crystal 12 meV per atom above its competing phases of other formulas, which is within the functional's error, so it is taken as level with them, which narrows the chemical potentials' range or fixes them.", "The following capture's numbers are only for information, and aren't settled, since the energy of one of its two charges isn't. At a charge of +1 the defect can capture an electron from the conduction-band bottom, which frees 4.71 eV. The atoms then move, by 4.6 amu^½ Å in mass-weighted distance, and give 1.75 eV to phonons, so the emission peaks at 2.96 eV. Of that relaxation, 0.33 eV is the correction for the cell's size, mostly for the ions' polarisation beyond it. The motion and its forces are only those within the cell. By the forces that set off that motion, the phonons' mean energy is 49 meV, and so the Huang–Rhys factor is 36. That makes the band 0.69 eV wide at half its height in the cold, and 0.80 eV at 300 K. The two states' parabolas cross 1.3 eV up, which is the classical barrier to capture without light. Any error in HSE06's gap passes into these energies.", "Much of the conduction-band bottom lies on La, whose 4f levels r²SCAN misplaces, so the defect's levels are less sure than usual. That near the conduction-band bottom, and at so high a charge, (−1/−2) may not lie in the gap at all, given the error of the correction for the cell's size.", "At a charge of +1, but for the move of the valence-band top to HSE06's, holes are bound hardly more deeply than in the perfect crystal, if at all, and may lie on the host. So that charge isn't counted. Whether a charge more positive than 0 is stable isn't known, since that turns on an energy that this method can't give.", "These numbers aren't settled, and are only for information. With the Fermi level at the valence-band top, the formation energy came out at 1.25 eV at a charge of +3, 1.66 eV at +2 and 2.05 eV at +1. Counted from the valence-band top, the runs put the level (+3/+1) at 0.40 eV and the level (+1/0) at 1.01 eV.", "The level (−1/−2) lies inside r²SCAN's own conduction band, and would leave the gap if it moved with that edge to HSE06's. The charge −1 is stable by only 0.10 eV, which is within this method's error, so it may not be stable at all. An electron that might trap itself beside it wasn't sought. This Al has its usual valence at a charge of 0, so at −2 the last electrons may be trapped on the host's atoms beside it. Only the nearest neighbours are listed, so longer bonds may be left out. HSE06 often makes so wide a gap too narrow, by a few tenths of an eV or, in the widest, by over 2 eV, so levels may lie further from one edge or both than is given, and one just inside the true gap may be missed. The edges' error also passes into the formation energies of charged states, and of those with a shallow or localised carrier."], "on_the_method": {"known_error": "This sort of defect wasn't checked systematically, but donors' levels deeper than 0.1 eV were 0.4 eV from measured ones on average, and anion vacancies' 0.6 eV; formation energies were 0.5 eV off for Schottky and Frenkel pairs, nearly all in halides, and a like calculation of neutral oxygen vacancies was 0.8 eV off."}}, "run_times": {"this_property": ["Our DFT code, r²SCAN single point (60 atoms, 12 k-points): 15 s on 16 vCPUs (AMD EPYC).", "Our DFT code, HSE06 single point with band energies (60 atoms, 6 k-points, bands at 1 k-point): 7.9 min on 32 vCPUs (AMD EPYC).", "Our DFT code, r²SCAN single point with band energies (60 atoms, 24 k-points, bands at 4 k-points): 22 s on 16 vCPUs (AMD EPYC).", "Our DFT code, r²SCAN DFPT Γ-point phonons, permittivity and Born charges with their ground state (60 atoms, 12 k-points, further k-points of its own for the field's response): 6.8 min on 16 vCPUs (AMD EPYC).", "pydefect, finite-size charge corrections, 25 runs: 2 to 4 s each on 4 vCPUs, summing to 64 s.", "Its runs, timed or not, include those on the perfect crystal, and any on an element, but not those behind its hull of competing phases."]}}